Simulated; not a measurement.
{"formula": "TlBa2YO5", "space_group": "Cmc2_1", "property": "electric field gradients and quadrupole couplings", "method": {"name": "r²SCAN", "program": "dft", "known_error": "In our tests on 74 crystals, 83 quadrupole couplings of various elements lay typically 10% from the measured ones, and within 25% four times in five, though small ones can be far off."}, "notes": ["The gradients are for atoms at rest. Vzz is the tensor's principal value of largest size. A coupling is the size of eQVzz/h, for the isotope's tabulated quadrupole moment Q (Stone, IAEA, INDC(NDS)-0833, 2021). A site's number counts its element's sites in the structure's order.", "Spin–orbit coupling is left out, which can move the gradients at and beside Tl. In our tests it moved some heavy elements' by next to nothing, and Bi's in Bi₂Se₃ by over half.", "We haven't compared a gradient at Tl with measurement, so the known error doesn't cover it.", "The remaining notes are on the crystal's structure and ground state.", "The gap in r²SCAN is typically 20 to 30% too narrow, by our tests."], "caution": "Some of these results are doubtful; see the notes after them.", "values": {"sites": {"Tl": {"Vzz_1e21_V_per_m2": 18.6, "asymmetry": 0.94}, "Ba1": {"Vzz_1e21_V_per_m2": -7.87, "asymmetry": 0.16, "isotope": "137Ba", "quadrupole_coupling_size_MHz": 44.9, "highest_NQR_line_MHz": 22.6}, "Ba2": {"Vzz_1e21_V_per_m2": -17.9, "asymmetry": 0.28, "isotope": "137Ba", "quadrupole_coupling_size_MHz": 102, "highest_NQR_line_MHz": 51.6}, "Y": {"Vzz_1e21_V_per_m2": -7.64, "asymmetry": 0.74}, "O1": {"Vzz_1e21_V_per_m2": 12.1, "asymmetry": 0.04, "Vzz_axis": "towards a neighbouring Tl", "isotope": "17O", "quadrupole_coupling_size_MHz": 7.48, "highest_NQR_line_MHz": 2.24}, "O2": {"Vzz_1e21_V_per_m2": 5.1, "asymmetry": 0.34, "Vzz_axis": "along b (along its bonds to Tl and Y)", "isotope": "17O", "quadrupole_coupling_size_MHz": 3.15, "highest_NQR_line_MHz": 0.927}, "O3": {"Vzz_1e21_V_per_m2": 2.74, "asymmetry": 0.68, "Vzz_axis": "at 87° to its shortest bond (to Y)", "isotope": "17O", "quadrupole_coupling_size_MHz": 1.69, "highest_NQR_line_MHz": 0.473}, "O4": {"Vzz_1e21_V_per_m2": 1.49, "asymmetry": 0.07, "Vzz_axis": "along a", "isotope": "17O", "quadrupole_coupling_size_MHz": 0.925, "highest_NQR_line_MHz": 0.277}, "O5": {"Vzz_1e21_V_per_m2": -8.13, "asymmetry": 0.8, "Vzz_axis": "at 89° to its shortest bond (to Tl)", "isotope": "17O", "quadrupole_coupling_size_MHz": 5.03, "highest_NQR_line_MHz": 1.38}}}, "structure": {"cell": {"a": 3.582, "b": 14.831, "c": 11.49}, "sites": [["Tl", "4a", 0, 0.0209, 0], ["Ba", "4a", 0, 0.3601, 0.1741], ["Ba", "4a", 0, 0.3893, 0.7688], ["Y", "4a", 0, 0.2824, 0.4543], ["O", "4a", 0, 0.0061, 0.6812], ["O", "4a", 0, 0.1327, 0.4639], ["O", "4a", 0, 0.189, 0.0786], ["O", "4a", 0, 0.2202, 0.8257], ["O", "4a", 0, 0.4395, 0.4065]], "relaxed_in": "r²SCAN", "starting_structure": "a calculated one from the Alexandria database"}, "ground_state": {"method": "r²SCAN", "program": "dft", "energy_above_hull_meV_per_atom": 27, "magnetic_order": "none"}, "notes_on_the_results": {"notes": ["By Löwdin's projections, O1's p orbital along the axis of Vzz holds 1.46 electrons, and the two across it 1.73 each on average; O2's p orbital along the axis of Vzz holds 1.56 electrons, and the two across it 1.70 each on average; O5's p orbital along the axis of Vzz holds 1.77 electrons, and the two across it 1.58 each on average. These counts move charge from anions to cations, so they compare only between sites with like neighbours, and to about 0.03 electron. In our tests such counts followed large changes of a gradient, but not always those of about 10%.", "Where the asymmetry is near 1, Vzz's sign and axis say little."]}, "run_times": {"this_property": ["r²SCAN single point with electric field gradients (18 atoms, 144 k-points): 52 s on 4 vCPUs (Intel Xeon).", "r²SCAN single point (18 atoms, 144 k-points): 60 s on 4 vCPUs (Intel Xeon).", "Together these used 7.5 vCPU-minutes."]}}